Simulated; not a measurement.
{"formula": "AgInW2O8", "space_group": "P2/c", "property": "electric field gradients and quadrupole couplings", "method": {"name": "r²SCAN", "program": "dft", "known_error": "In our tests on 74 crystals, 83 quadrupole couplings of various elements lay typically 10% from the measured ones, and within 25% four times in five, though small ones can be far off."}, "notes": ["The gradients are for atoms at rest. Vzz is the tensor's principal value of largest size. A coupling is the size of eQVzz/h, for the isotope's tabulated quadrupole moment Q (Stone, IAEA, INDC(NDS)-0833, 2021). A site's number counts its element's sites in the structure's order.", "Spin–orbit coupling is left out, which can move the gradients at and beside In and W. In our tests it moved some heavy elements' by next to nothing, and Bi's in Bi₂Se₃ by over half.", "We haven't compared a gradient at W with measurement, so the known error doesn't cover it.", "The remaining notes are on the crystal's structure and ground state.", "r²SCAN puts Cu's and Ag's filled d levels too high, so such a compound's gap is typically 0.8 to 1.5 eV too narrow, and can close."], "caution": "Some of these results are doubtful; see the notes after them.", "structure": {"cell": {"a": 10.271, "b": 5.84, "c": 5.039, "beta": 90.84}, "sites": [["Ag", "2e", 0, 0.186, 0.25], ["In", "2f", 0.5, 0.1858, 0.25], ["W", "4g", 0.2597, 0.3223, 0.7549], ["O", "4g", 0.1476, 0.1319, 0.6197], ["O", "4g", 0.1714, 0.4051, 0.0622], ["O", "4g", 0.369, 0.3961, 0.4514], ["O", "4g", 0.3847, 0.1234, 0.8963]], "relaxed_in": "r²SCAN", "starting_structure": "a calculated one from the Materials Project"}, "values": {"sites": {"Ag": {"Vzz_1e21_V_per_m2": -3.78, "asymmetry": 0.05}, "In": {"Vzz_1e21_V_per_m2": 5.19, "asymmetry": 0.96, "Vzz_axis": "along b", "isotope": "115In", "quadrupole_coupling_size_MHz": 96.9, "highest_NQR_line_MHz": 14.9}, "W": {"Vzz_1e21_V_per_m2": 15.0, "asymmetry": 0.86}, "O1": {"Vzz_1e21_V_per_m2": 2.15, "asymmetry": 0.95, "isotope": "17O", "quadrupole_coupling_size_MHz": 1.33, "highest_NQR_line_MHz": 0.355}, "O2": {"Vzz_1e21_V_per_m2": -2.4, "asymmetry": 0.78, "isotope": "17O", "quadrupole_coupling_size_MHz": 1.49, "highest_NQR_line_MHz": 0.408}, "O3": {"Vzz_1e21_V_per_m2": 5.6, "asymmetry": 0.87, "isotope": "17O", "quadrupole_coupling_size_MHz": 3.47, "highest_NQR_line_MHz": 0.938}, "O4": {"Vzz_1e21_V_per_m2": -4.69, "asymmetry": 0.41, "isotope": "17O", "quadrupole_coupling_size_MHz": 2.9, "highest_NQR_line_MHz": 0.844}}}, "ground_state": {"method": "r²SCAN", "program": "dft", "energy_above_hull_meV_per_atom": 0, "magnetic_order": "none"}, "notes_on_the_results": {"notes": ["By Löwdin's projections, In's p orbital along the axis of Vzz holds 0.38 electrons, and the two across it 0.39 each on average. These counts move charge from anions to cations, so they compare only between sites with like neighbours, and to about 0.03 electron. In our tests an imbalance of under 0.2 electron followed the gradient poorly.", "Where the asymmetry is near 1, Vzz's sign and axis say little."]}, "run_times": {"this_property": ["r²SCAN single point with electric field gradients (24 atoms, 140 k-points): 10 s on 16 vCPUs (AMD EPYC).", "r²SCAN single point (24 atoms, 140 k-points): 16 s on 16 vCPUs (AMD EPYC).", "Together these used 6.9 vCPU-minutes."]}}